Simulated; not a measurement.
{"formula": "La2Au3Al4Ge", "space_group": "P-4m2", "property": "relaxed structure and formation energy", "method": {"name": "r²SCAN", "program": "our DFT code", "known_error": "On alloys and other crystals with few anions or none in our tests, it missed measured formation enthalpies by 0.05 eV per atom and volumes by 1.5% on average. Its competing phases and elements may have used one too. Put on one zero, their energies agreed within 0.13 meV per atom in nine of ten, but about one magnetic run in fifty ended in another state."}, "notes": ["A learned potential took the relaxation's first steps, and DFT finished it. No distortion of lower symmetry was looked for, except any that an order of spins or orbitals brings, so the crystal may be unstable against one.", "The values with spin–orbit coupling rest on a further run, with no atom moved. All the others leave it out. In our tests on six compounds, our DFT code and VASP differed by 0.01 eV per atom on average in the coupling's effect on the formation energy.", "The hull is built from a list of measured and predicted phases of these elements, in the same method. Most of those were relaxed by a learned potential and then loosely by DFT, which in a few left the potential's cell as it was.", "In our tests the cohesive energies of 22 transition metals missed by 0.4 eV per atom on average, and a compound carries its elements' errors in proportion.", "The states at the Fermi level are averaged over about 0.1 eV.", "A label such as Au1 counts that element's sites, in the structure's order.", "The formation energy is relative to double hcp La, fcc Au, fcc Al and diamond Ge.", "Our list of phases has no other structure of this formula, so none was compared."], "values": {"formation_energy_eV_per_atom": -0.785, "energy_above_hull_meV_per_atom": 0, "cohesive_energy_eV_per_atom": 4.42, "band_gap_eV": 0.0, "states_at_fermi_level_per_eV_per_atom": 0.34, "unenhanced_sommerfeld_coefficient_mJ_per_K2_per_mol_of_atoms": 0.8, "density_g_per_cm3": 8.42, "volume_Å3_per_atom": 20.68, "magnetic_order": "none", "formation_energy_with_spin_orbit_eV_per_atom": -0.814, "band_gap_with_spin_orbit_eV": 0.0, "states_at_fermi_level_with_spin_orbit_per_eV_per_atom": 0.36, "dimensions_of_bonding": 3, "is_polar": false, "nearest_neighbours_Å": {"Au–Al": 2.5, "Al–Ge": 2.62, "La–Al": 3.37}, "neighbours": {"La": "8 Al (4 at 3.37 and 4 at 3.45 Å), 6 Au at 3.41 Å and 2 Ge at 3.41 Å", "Au1": "4 Al at 2.62 Å, 4 Ge at 3.15 Å and 4 La at 3.41 Å [distorted cuboctahedron]", "Au2": "5 Al (1 at 2.50 and 4 at 2.60 Å) and 4 La at 3.41 Å", "Al1 and Al2": "4 Au at 2.60 Å, 4 Al at 3.15 Å and 4 La at 3.45 Å", "Al3": "3 Au (1 at 2.50 and 2 at 2.62 Å), 2 Ge at 2.62 Å and 4 La at 3.37 Å", "Ge": "4 Al at 2.62 Å, 4 Au at 3.15 Å and 4 La at 3.41 Å [distorted cuboctahedron]"}, "lowest_mixture_of_other_formulas": [{"formula": "LaAu2Al2", "space_group": "P4/nmm", "share_of_atoms": 0.5, "formation_energy_eV_per_atom": -0.83, "structure_is_by_analogy": true}, {"formula": "LaAuAl2Ge", "space_group": "I4mm", "share_of_atoms": 0.5, "formation_energy_eV_per_atom": -0.741, "structure_is_from": "our own calculations"}], "energy_above_that_mixture_meV_per_atom": 0}, "structure": {"cell": {"a": 4.455, "c": 10.42}, "sites": [["La", "2g", 0, 0.5, 0.2474], ["Au", "1a", 0, 0, 0], ["Au", "2g", 0, 0.5, 0.6284], ["Al", "1c", 0.5, 0.5, 0.5], ["Al", "1d", 0, 0, 0.5], ["Al", "2g", 0, 0.5, 0.8685], ["Ge", "1b", 0.5, 0.5, 0]], "relaxed_in": "r²SCAN", "before_relaxation": {"source": "a calculated one from the Alexandria database", "space_group": "P-4m2", "cell": {"a": 4.502, "c": 10.378}, "sites": [["La", "2g", 0, 0.5, 0.246], ["Au", "1a", 0, 0, 0], ["Au", "2g", 0, 0.5, 0.6277], ["Al", "1c", 0.5, 0.5, 0.5], ["Al", "1d", 0, 0, 0.5], ["Al", "2g", 0, 0.5, 0.8702], ["Ge", "1b", 0.5, 0.5, 0]]}}, "notes_on_the_results": {"notes": ["The relaxed crystal is itself among the listed phases, one from Alexandria.", "No lower state came from starting with parallel or opposed spins."]}, "run_times": {"relaxation_and_ground_state": ["The learned potential PET-MAD, first guess at the structure, which DFT may not use (10 atoms): 14 s on 4 vCPUs (AMD EPYC).", "Our DFT code, r²SCAN single point, 12 runs: from 9 s (10 atoms, 192 k-points, light settings) to 3.6 min (20 atoms, 96 k-points, spin-polarised, light settings) on 4 vCPUs, summing to 11 min.", "Our DFT code, r²SCAN relaxation (10 atoms, 196 k-points, 5 steps): 18 s on 4 vCPUs (Intel Xeon 6975P-C).", "Our DFT code, r²SCAN single point with band energies (10 atoms, 256 k-points, bands at 121 k-points): 33 s on 4 vCPUs (AMD EPYC).", "Our DFT code, r²SCAN single point with density of states (10 atoms, 147 k-points, 1,176-point k-mesh for the density of states): 28 s on 4 vCPUs (Intel Xeon Platinum 8259CL).", "Our DFT code, r²SCAN+SOC single point with density of states (10 atoms, 147 k-points, 1,176-point k-mesh for the density of states): 28 s on 16 vCPUs (AMD EPYC).", "Together these used 57 vCPU-minutes."]}}